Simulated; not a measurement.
{"material": "amorphous SiO₂/largely crystalline HfO₂ with an oxide layer of 75% Mg and 25% Ba", "family": "dipole layers between amorphous silica and largely crystalline hafnia", "design": {"dopant": "Mg", "codopant": "Ba", "share": 25}, "added_cations_1e14_per_cm2": {"Ba": 1.81, "Mg": 5.44}, "method": "Learned potentials made this structure. NEP89 quenched the two films, and PET-MAD relaxed them, and then, with every mass set to 25 u, melted the middle of the stack at 5000 K, held it at 3200 K for 4.5 ps, cooled it to 1400 K in 9 ps and then to 100 K, and relaxed it. r²SCAN at 500 eV (PAW, Γ point, dipole correction) then relaxed it for up to 12 steps, towards 0.12 eV/Å. Atoms tagged 0 stayed where the potentials put them, and those tagged 2 moved as one body. The undoped stacks' and crystalline oxides' values were calculated beforehand in the DFT code, with the same PAW files. A threshold shift is the vacuum step of a blank, which is the same stack with a layer of HfO₂, less this stack's.", "check_against_measurements": "This method missed its check: for six elements, differences between mean shifts were 0.32 V off, where 0.25 was allowed and predicting no change gives 0.44. That supports a large change's direction, and not its size. The other quantities are unchecked. No measured shift was compared for Ba.", "limits": "There is no silicon channel, gate metal or fixed charge, and the layer was put at the interface by hand. The potentials have no explicit long-range electrostatics. PET-MAD's energies favour large dipoles more than r²SCAN's do, so it probably exaggerates differences between layers. The slab's free faces can set its gap. The melt's height is fixed by an assumed volume for each oxide, which the added thickness mostly repeats.", "note": "This is one small glass. Its step scatters from glass to glass by 0.6 to 1.2 V, depending on the layer, so only the mean of many is a prediction. A state's shares are as the DFT code divides it among the atoms, and another division would give other shares.", "zero_of_the_shifts": "The blank only adds HfO₂ to HfO₂, which should shift nothing, yet its vacuum step lies 0.26 ± 0.05 V from that of the stack with no layer, for an unknown cause. So the zero of these shifts is unsure by about that much, and those from the blank were mostly more negative than the measured ones.", "threshold_shift_of_all_cells_V": {"mean": -0.705, "standard_error": 0.079, "cells": 128, "mean_from_the_stack_with_no_layer": -0.441}, "r2SCAN": {"vacuum_step_hafnia_less_silica_eV": -0.749, "slab_gap_eV": 4.194, "highest_filled_state_shares": {"Si": 0.0, "O": 0.94, "Hf": 0.03, "Mg": 0.02, "Ba": 0.01}, "lowest_empty_state_shares": {"Si": 0.01, "O": 0.45, "Hf": 0.52, "Mg": 0.02, "Ba": 0.0}, "threshold_shift_V": -1.653, "largest_force_left_eV_per_angstrom": 0.116, "dopants": {"Ba": {"effective_coordination_number": 5.77, "oxygen_bond_angstrom": 2.789, "share_of_its_oxygens_on_Si": 0.83, "share_of_its_oxygens_on_Hf": 0.17}, "Mg": {"effective_coordination_number": 4.81, "oxygen_bond_angstrom": 2.087, "share_of_its_oxygens_on_Si": 0.59, "share_of_its_oxygens_on_Hf": 0.67}}, "Si_O_Si_bridges": 39, "oxygens_on_one_Si": 18, "O_O_bonds": 0}, "structure_from_the_learned_potentials": {"cell_angstrom": [10.5, 10.5, 28.0], "elements": "Si O O O O O Si Si Si O O Si O O O O Si O Si O O Si Si O O O Si O O Si O O Si Si O Si O Si O O Si Si Si O O O O O Si O O O O O O O O O Si O O O Si O Si O Si O O O Si O Hf Hf Hf O O O O O O O O O O O O Hf Hf Hf O O Hf Hf Hf O Hf Hf O Hf Hf O O O O O Hf O O O Hf Hf O Hf O O O Hf O Hf O O O O O O O O Hf O O O O O O Hf Hf Hf O Hf O O O O O Mg Ba O O O O O Mg Mg O Mg Mg Ba O Mg", "tags": "1110001011101001010110000001010001111000110010010101001010110110100101012222112221122111111211222121212111221111211122122111122222122121222111221111111111111111", "positions_angstrom": [[9.91, 5.612, 11.014], [8.948, 5.194, 9.74], [4.008, 1.927, 10.963], [1.648, 9.165, 5.498], [3.771, 7.743, 5.12], [7.476, 1.032, 5.761], [1.382, 4.636, 12.737], [8.667, 5.42, 8.174], [4.72, 10.361, 13.825], [2.029, 3.436, 13.641], [5.611, 3.789, 11.118], [5.131, 8.196, 5.907], [1.045, 0.045, 15.19], [7.151, 5.95, 8.055], [3.136, 3.356, 7.064], [8.894, 6.29, 12.035], [9.757, 3.975, 6.152], [8.798, 6.043, 15.374], [4.71, 3.02, 7.036], [2.614, 5.048, 11.643], [2.028, 4.48, 9.133], [0.182, 9.459, 6.114], [2.316, 7.725, 5.817], [6.136, 0.165, 7.784], [9.752, 8.157, 5.777], [8.655, 4.036, 7.341], [6.038, 0.501, 6.224], [2.347, 10.338, 11.001], [9.465, 2.635, 5.347], [2.177, 5.724, 10.184], [4.958, 1.707, 6.098], [1.26, 6.576, 5.397], [10.224, 6.617, 5.962], [3.859, 0.27, 10.967], [6.542, 5.929, 13.303], [5.394, 2.524, 10.167], [7.513, 8.186, 16.526], [5.891, 5.716, 7.066], [1.317, 1.88, 8.365], [0.708, 3.971, 6.869], [6.149, 10.321, 9.384], [5.904, 5.043, 14.489], [0.189, 0.71, 8.524], [9.818, 6.382, 7.533], [0.827, 1.398, 12.457], [0.458, 9.828, 7.69], [9.933, 0.17, 5.398], [10.439, 0.46, 10.076], [9.016, 1.282, 6.115], [0.098, 4.293, 11.742], [6.062, 6.858, 5.892], [4.356, 2.898, 16.647], [9.345, 1.273, 7.735], [4.539, 5.926, 7.957], [4.51, 10.139, 9.643], [2.402, 7.455, 7.427], [6.834, 9.993, 18.236], [9.585, 5.311, 5.224], [4.993, 1.582, 15.941], [3.28, 6.92, 9.778], [4.741, 8.423, 7.478], [6.461, 1.282, 10.167], [7.588, 6.568, 16.299], [5.104, 2.772, 8.58], [0.797, 0.157, 11.437], [5.697, 9.625, 5.401], [1.774, 3.389, 7.934], [0.718, 6.409, 10.408], [5.662, 4.224, 6.466], [4.803, 10.299, 12.204], [3.788, 7.325, 8.234], [6.94, 9.117, 10.044], [4.358, 4.676, 22.44], [7.858, 9.928, 22.458], [6.108, 2.012, 21.343], [7.858, 0.896, 21.066], [9.916, 8.413, 14.675], [9.376, 9.78, 18.505], [6.11, 8.634, 22.827], [4.359, 3.423, 20.855], [7.862, 8.678, 20.873], [9.987, 4.694, 18.744], [6.579, 1.344, 16.223], [6.106, 5.823, 22.872], [6.105, 0.577, 22.879], [4.394, 4.508, 14.309], [5.724, 4.905, 18.727], [2.737, 9.404, 16.177], [7.935, 1.158, 18.305], [4.367, 6.699, 18.511], [7.906, 6.211, 17.859], [4.358, 0.896, 21.058], [1.151, 5.657, 18.303], [0.921, 1.69, 18.035], [4.358, 9.93, 22.455], [0.858, 0.897, 21.059], [0.858, 4.677, 22.445], [7.996, 4.453, 18.861], [4.36, 8.676, 20.871], [8.219, 2.439, 15.424], [7.856, 4.676, 22.443], [1.994, 7.884, 15.152], [2.608, 0.58, 22.876], [7.948, 3.224, 17.382], [9.336, 1.185, 16.78], [2.435, 7.272, 19.201], [2.61, 7.266, 21.352], [9.604, 3.384, 22.818], [9.656, 1.909, 19.228], [1.376, 5.221, 16.398], [0.356, 6.748, 15.344], [0.56, 8.782, 18.833], [9.611, 8.636, 22.828], [7.847, 8.293, 18.682], [4.176, 8.095, 17.079], [4.291, 0.237, 16.529], [7.859, 6.151, 21.06], [9.607, 2.014, 21.347], [0.575, 7.446, 17.348], [9.61, 7.267, 21.353], [2.61, 5.825, 22.873], [6.188, 2.178, 19.176], [1.596, 10.248, 17.824], [9.627, 7.4, 19.359], [2.567, 2.239, 19.07], [2.609, 3.384, 22.811], [0.853, 3.424, 20.861], [9.609, 0.579, 22.88], [2.608, 2.013, 21.341], [7.858, 3.424, 20.858], [6.144, 5.914, 15.887], [9.608, 5.824, 22.873], [0.86, 6.149, 21.059], [0.887, 5.865, 13.618], [0.858, 8.675, 20.871], [0.527, 1.877, 14.364], [0.858, 9.931, 22.454], [6.109, 7.267, 21.351], [6.107, 3.382, 22.812], [4.476, 3.336, 18.709], [6.058, 7.478, 19.272], [3.165, 4.958, 18.349], [4.359, 6.149, 21.054], [2.608, 8.637, 22.825], [0.221, 9.358, 12.145], [5.889, 9.402, 16.502], [8.166, 9.24, 12.674], [9.709, 3.449, 14.506], [6.986, 3.782, 14.522], [4.707, 1.521, 14.279], [1.399, 2.462, 16.292], [9.063, 0.926, 14.288], [1.184, 9.084, 13.789], [2.753, 3.94, 15.648], [5.976, 9.634, 14.478], [4.119, 3.338, 12.69], [9.649, 10.047, 15.681], [6.322, 6.323, 10.868], [3.274, 9.779, 14.2], [8.513, 5.092, 13.654]]}, "structure_after_r2SCAN": {"cell_angstrom": [10.5, 10.5, 28.0], "elements": "Si O O O O O Si Si Si O O Si O O O O Si O Si O O Si Si O O O Si O O Si O O Si Si O Si O Si O O Si Si Si O O O O O Si O O O O O O O O O Si O O O Si O Si O Si O O O Si O Hf Hf Hf O O O O O O O O O O O O Hf Hf Hf O O Hf Hf Hf O Hf Hf O Hf Hf O O O O O Hf O O O Hf Hf O Hf O O O Hf O Hf O O O O O O O O Hf O O O O O O Hf Hf Hf O Hf O O O O O Mg Ba O O O O O Mg Mg O Mg Mg Ba O Mg", "tags": "1110001011101001010110000001010001111000110010010101001010110110100101012222112221122111111211222121212111221111211122122111122222122121222111221111111111111111", "positions_angstrom": [[9.88, 5.668, 10.978], [8.926, 5.194, 9.73], [3.8, 1.894, 10.78], [1.648, 9.165, 5.498], [3.771, 7.743, 5.12], [7.476, 1.032, 5.761], [1.309, 4.695, 12.688], [8.667, 5.42, 8.174], [4.532, 10.495, 13.701], [1.93, 3.479, 13.569], [5.46, 3.73, 11.144], [5.131, 8.196, 5.907], [0.87, 0.132, 15.216], [7.151, 5.95, 8.055], [3.136, 3.356, 7.064], [8.85, 6.362, 11.973], [9.757, 3.975, 6.152], [8.662, 6.18, 15.244], [4.71, 3.02, 7.036], [2.559, 5.085, 11.614], [2.007, 4.497, 9.116], [0.182, 9.459, 6.114], [2.316, 7.725, 5.817], [6.136, 0.165, 7.784], [9.752, 8.157, 5.777], [8.655, 4.036, 7.341], [6.038, 0.501, 6.224], [2.177, 10.259, 10.861], [9.465, 2.635, 5.347], [2.142, 5.751, 10.156], [4.958, 1.707, 6.098], [1.26, 6.576, 5.397], [10.224, 6.617, 5.962], [3.687, 0.246, 10.831], [6.416, 6.147, 13.195], [5.265, 2.476, 10.168], [7.312, 8.347, 16.33], [5.891, 5.716, 7.066], [1.317, 1.88, 8.365], [0.708, 3.971, 6.869], [6.034, 10.276, 9.373], [5.776, 5.209, 14.342], [0.189, 0.71, 8.524], [9.818, 6.382, 7.533], [0.798, 1.32, 12.466], [0.458, 9.828, 7.69], [9.933, 0.17, 5.398], [10.326, 0.511, 10.058], [9.016, 1.282, 6.115], [0.05, 4.336, 11.682], [6.062, 6.858, 5.892], [4.246, 3.07, 16.502], [9.345, 1.273, 7.735], [4.539, 5.926, 7.957], [4.382, 10.082, 9.546], [2.402, 7.455, 7.427], [6.762, 10.227, 18.068], [9.585, 5.311, 5.224], [4.872, 1.751, 15.791], [3.268, 6.928, 9.768], [4.741, 8.423, 7.478], [6.307, 1.213, 10.202], [7.44, 6.731, 16.14], [5.104, 2.772, 8.58], [0.675, 0.125, 11.393], [5.697, 9.625, 5.401], [1.774, 3.389, 7.934], [0.683, 6.451, 10.349], [5.662, 4.224, 6.466], [4.607, 10.339, 12.097], [3.788, 7.325, 8.234], [6.787, 9.035, 10.011], [4.204, 4.912, 22.281], [7.704, 10.165, 22.3], [5.954, 2.248, 21.185], [7.704, 1.133, 20.907], [9.784, 8.535, 14.669], [9.341, 9.8, 17.903], [5.956, 8.87, 22.669], [4.205, 3.659, 20.697], [7.708, 8.914, 20.714], [9.796, 4.873, 18.631], [6.459, 1.528, 16.069], [5.952, 6.06, 22.714], [5.951, 0.814, 22.721], [4.272, 4.663, 14.176], [5.574, 5.117, 18.597], [2.613, 9.584, 16.076], [7.75, 1.452, 18.128], [4.236, 6.894, 18.401], [7.774, 6.433, 17.71], [4.204, 1.132, 20.899], [1.012, 5.746, 18.198], [0.773, 1.811, 17.876], [4.204, 10.166, 22.296], [0.704, 1.133, 20.9], [0.704, 4.914, 22.287], [7.795, 4.68, 18.712], [4.206, 8.912, 20.713], [8.095, 2.603, 15.254], [7.703, 4.912, 22.285], [1.877, 8.02, 15.085], [2.454, 0.816, 22.717], [7.755, 3.461, 17.218], [9.283, 1.54, 16.647], [2.278, 7.471, 19.053], [2.456, 7.502, 21.194], [9.451, 3.62, 22.66], [9.492, 1.997, 19.089], [1.212, 5.276, 16.305], [0.26, 6.859, 15.251], [0.477, 8.883, 18.648], [9.457, 8.873, 22.67], [7.725, 8.497, 18.483], [4.063, 8.274, 16.967], [4.164, 0.423, 16.4], [7.705, 6.388, 20.901], [9.453, 2.251, 21.189], [0.443, 7.482, 17.244], [9.456, 7.503, 21.195], [2.456, 6.061, 22.714], [6.049, 2.409, 19.014], [1.538, 10.397, 17.778], [9.454, 7.653, 19.222], [2.405, 2.462, 18.915], [2.455, 3.621, 22.652], [0.7, 3.66, 20.703], [9.455, 0.816, 22.721], [2.454, 2.249, 21.183], [7.704, 3.66, 20.7], [6.009, 6.036, 15.764], [9.454, 6.061, 22.715], [0.706, 6.385, 20.901], [0.824, 5.949, 13.538], [0.704, 8.911, 20.713], [0.385, 1.936, 14.323], [0.704, 10.167, 22.296], [5.955, 7.503, 21.193], [5.953, 3.618, 22.654], [4.305, 3.537, 18.554], [5.926, 7.708, 19.107], [3.037, 5.142, 18.233], [4.206, 6.385, 20.896], [2.454, 8.873, 22.667], [0.056, 9.342, 12.087], [5.719, 9.556, 16.392], [8.015, 9.188, 12.778], [9.602, 3.566, 14.344], [6.863, 3.95, 14.332], [4.574, 1.67, 14.128], [1.35, 2.554, 16.155], [8.922, 1.014, 14.236], [0.998, 9.236, 13.765], [2.623, 4.059, 15.51], [5.765, 9.761, 14.379], [4.004, 3.411, 12.638], [9.487, 10.142, 15.81], [6.249, 6.378, 10.764], [3.064, 9.993, 14.105], [8.411, 5.185, 13.55]]}, "run_times": ["melt and quench of 2 cells with the learned potential PET-MAD, 64 runs (160 atoms): 1,922 to 4,741 s each on 4 vCPUs (AMD EPYC, Intel Xeon).", "r²SCAN relaxation, 128 runs (160 atoms): 96 to 1,049 s each on 16 vCPUs (AMD EPYC, Intel Xeon).", "HSE06 single point, 4 runs (160 atoms): 416 to 700 s each on 16 vCPUs (AMD EPYC, Intel Xeon)."]}